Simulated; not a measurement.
{"formula": "CaMg2Ni9", "space_group": "R-3m", "property": "vacancy", "of": {"defect": "Ca vacancy", "charge": 0}, "method": {"name": "r²SCAN supercell, relaxed in a fixed cell", "program": "dft", "known_error": "In 25 pure metals the vacancy's energy was 0.3 eV from the measured one on average and up to 1.1 eV off; no alloy or metallic compound was checked, and of magnetic compounds only two oxides, whose O vacancies were 0.3 and 0.9 eV too high."}, "notes": ["It is in a ferromagnetic supercell of 48 atoms that repeats every 9.6 Å.", "In the compound the chemical potential of Ca is at most its element's, and wherever it is lower, the vacancy costs less by as much.", "The remaining notes are on the crystal's structure and ground state.", "r²SCAN can give a metal moments that are too large, or that the real one lacks, and can choose the wrong order."], "structure": {"cell": {"a": 4.821, "c": 23.338}, "sites": [["Ca", "3a", 0, 0, 0], ["Mg", "6c", 0, 0, 0.1434], ["Ni", "3b", 0, 0, 0.5], ["Ni", "6c", 0, 0, 0.3336], ["Ni", "18h", 0.1654, 0.8346, 0.2491]], "relaxed_in": "r²SCAN", "starting_structure": "a calculated one from the Materials Project"}, "values": {"formation_energy_with_its_atom_put_in_its_element_eV": 3.24, "the_same_with_no_atom_moved_eV": 3.7, "element_as": "fcc Ca (space group Fm-3m)", "change_of_net_moment_muB": 2.2}, "ground_state": {"method": "r²SCAN", "program": "dft", "energy_above_hull_meV_per_atom": 0, "magnetic_order": "ferromagnetic"}, "notes_on_the_results": {"notes": ["Relaxing moves the nearest atoms: 18 Ni by between 0.24 Å inwards and 0.03 Å outwards.", "A learned potential (PET-OMat) gave DFT its first guess. It also pushed the atoms around this vacancy to look for other minima, and the lowest that it reached in that way led DFT to a higher form. Also relaxed: the same site from a pushed guess, 0.06 eV higher (its largest move is Ni's 2.97 Å and its shortest new contact is Ni–Ni at 2.60 Å)."]}, "run_times": {"this_property": ["The learned potential PET-OMat, relaxations of a supercell with a vacancy (47 atoms, 1 defect position): 36 s on 16 vCPUs (AMD EPYC).", "r²SCAN relaxation in a fixed cell, 3 runs (3×3×3 k-mesh, spin-polarised, 4 steps): from 25 s to 95 s (both of those: 47 atoms) on 16 vCPUs (AMD EPYC), summing to 2.5 min.", "r²SCAN single point, 4 runs (spin-polarised): from 28 s (12 atoms, 864 k-points) to 5.8 min (47 atoms, 6×6×6 k-mesh) on 16 vCPUs, summing to 9.0 min.", "r²SCAN single point (12 atoms, 108 k-points, spin-polarised): 14 s on 4 vCPUs (AMD EPYC).", "Together these used 3.3 vCPU-hours.", "Its runs, timed or not, include those on the perfect crystal, but not any shared ones behind its element's energy."]}}